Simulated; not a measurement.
{"formula": "CuBO2", "space_group": "I-42d", "property": "Raman spectrum", "method": {"name": "harmonic modes at Γ, from force constants, Born charges and Raman tensors by perturbation theory in r²SCAN, with Placzek's formula for a powder's areas at 532 nm and 300 K, off resonance", "program": "The DFT code, with our own scripts for the modes, their symmetries and their areas", "known_error": "In our tests on 40 insulators, half of 110 measured Raman lines were met within 1.4%, and nine in ten within 7%; the line of largest area was the one that is measured strongest in 8 of 10 crystals (whose spectra we took from memory), and no efficiency was set against a measured one."}, "notes": ["Strongest means of largest area. Widths aren't calculated, and a narrow line may stand taller.", "Only a few kinds of bond are examined in naming a mode's motion, so it may also stretch others.", "Copper's filled 3d levels lie too high in r²SCAN, which often makes the gap far too narrow, so the electrons' response may be several times too large.", "Stability away from Γ wasn't calculated.", "The remaining notes are on the crystal's structure and ground state.", "r²SCAN binds monovalent Cu in oxides too weakly against divalent Cu and the metal, by about 0.1 eV for each Cu atom in our test against measurement. So it makes Cu₂O unstable against CuO and Cu, though the real one is stable.", "r²SCAN puts Cu's and Ag's filled d levels too high, so such a compound's gap is typically 0.8 to 1.5 eV too narrow, and can close."], "caution": "Some of these results are doubtful; see the notes after them.", "values": {"lines_allowed_by_symmetry": 13, "strongest_line_cm-1": 147, "strongest_line_percent_of_area": 57, "strongest_line_efficiency_1e-9_per_cm_per_sr": 190, "total_efficiency_1e-9_per_cm_per_sr": 340, "lines": [{"frequency_cm-1": 108, "symmetry": "E", "area_percent_of_strongest": 20, "kinetic_energy_and_motion": "Cu 91%"}, {"frequency_cm-1": 109, "symmetry": "B1", "area_percent_of_strongest": 20, "kinetic_energy_and_motion": "Cu 100%"}, {"frequency_cm-1": 147, "symmetry": "B2", "area_percent_of_strongest": 100, "kinetic_energy_and_motion": "O 45%, Cu 40%"}, {"frequency_cm-1": 213, "symmetry": "E", "area_percent_of_strongest": 12, "kinetic_energy_and_motion": "O 47%, Cu 40%"}, {"frequency_cm-1": 346, "symmetry": "E", "area_percent_of_strongest": 5, "kinetic_energy_and_motion": "O 90%"}, {"frequency_cm-1": 546, "symmetry": "A1", "area_percent_of_strongest": 5, "kinetic_energy_and_motion": "O 100%"}, {"frequency_cm-1": 604, "symmetry": "B1", "area_percent_of_strongest": "<1", "kinetic_energy_and_motion": "O 100%"}, {"frequency_cm-1": 606, "symmetry": "B2", "area_percent_of_strongest": "<1", "kinetic_energy_and_motion": "O 61%, B 39%"}, {"frequency_cm-1": 696, "symmetry": "E", "area_percent_of_strongest": 3, "kinetic_energy_and_motion": "O 61%, B 39%"}, {"frequency_cm-1": 800, "symmetry": "E", "area_percent_of_strongest": "<1", "kinetic_energy_and_motion": "O 54%, B 46%; stretches B–O"}, {"frequency_cm-1": 804, "symmetry": "B2", "area_percent_of_strongest": "<1", "kinetic_energy_and_motion": "O 64%, B 36%; stretches B–O"}, {"frequency_cm-1": 879, "symmetry": "B1", "area_percent_of_strongest": 7, "kinetic_energy_and_motion": "B 99%; stretches B–O"}, {"frequency_cm-1": 885, "symmetry": "E", "area_percent_of_strongest": 2, "kinetic_energy_and_motion": "B 91%; stretches B–O"}], "optical_modes_by_where_symmetry_allows_them": {"Raman": "A1 + 3B1", "Raman and infrared": "3B2 + 6E", "neither Raman nor infrared": "2A2"}, "mean_electronic_permittivity": 4.32}, "structure": {"cell": {"a": 4.326, "c": 6.856}, "sites": [["Cu", "4a", 0, 0, 0], ["B", "4b", 0, 0, 0.5], ["O", "8d", 0.3694, 0.25, 0.125]], "relaxed_in": "r²SCAN", "starting_structure": "a guess, made by putting other elements into a known structure and scaling its cell"}, "ground_state": {"method": "r²SCAN", "program": "dft", "energy_above_hull_meV_per_atom": 232, "magnetic_order": "none"}, "notes_on_the_results": {"notes": ["In the vibration at 147 cm⁻¹, with the largest move of an atom taken as 0.1 Å, the first-order changes of length include −0.07 to +0.07 Å for Cu–O (2.11 Å long).", "With a least direct gap of only 1.28 eV in r²SCAN, the Raman strengths are rough, and in our test a gap of 1.2 eV gave ZnO the wrong strongest line. They grow fast as a gap narrows, so any error in the gap shows in them, and a laser of 2.33 eV that is near the real gap, or above it, gives other strengths, by resonance.", "Polar modes are given at their transverse frequencies, with only the Raman area that is scattered within about 15 cm⁻¹ of those. Their longitudinal and oblique waves scatter at other frequencies, up to 1062 cm⁻¹, and are left out of the lines, the total and the shares."]}, "run_times": {"this_property": ["r²SCAN DFPT Γ-point phonons, permittivity and Born charges with their ground state (8 atoms, 7×7×7 k-mesh, further k-points of its own for the field's response): 22 s on 16 vCPUs (AMD EPYC).", "r²SCAN DFPT Raman tensors and χ⁽²⁾ with their ground state (8 atoms, 6×6×6 k-mesh, 8×8×8 k-mesh for the density and further k-points of its own for the field's response): 57 s on 16 vCPUs (AMD EPYC).", "Together these used 21 vCPU-minutes."]}}